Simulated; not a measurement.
{"series": "Loss of OCH2CF3 from MMe3(OCH2CF3) as a radical, in the gas", "what_changes": "the central atom, M", "about": "These values are gathered from the members' own records, and the series may have further members that aren't given here. A pair of members is compared in the methods that have both. The methods disagree on it if two put it in opposite orders, each by more than any stated margin, and it's otherwise too close to tell if one is within that margin. Signs are counted likewise. A percentage is null where the mean size is within the margin. Agreement between methods doesn't show that they're right.", "quantities": [{"quantity": "the reaction's enthalpy at 298 K, in kJ/mol", "methods_and_checks": ["Single points, in Gaussian bases, on PBE0-D3(BJ) structures, with shared vibrational and spin–orbit terms. CCSD(T) is in a triple-zeta basis, with MP2's correction to quadruple zeta. A member may never have been made. The check that follows covers only the members that are marked as within it. On 36 measured main-group bond enthalpies (nearly all to H, halogens or alkyls, and none of them to Ga or In), ωB97M-V is off by a mean of 10 kJ/mol (3.1%), and passes the marks that were set beforehand."], "members": [{"member": "SiMe3(OCH2CF3)", "ωB97M-V": 505.2, "PBE0-D3(BJ)": 470.5, "r²SCAN-D4": 467.2, "ωB97M(2)": 505.5, "CCSD(T)": 506.3}, {"member": "GeMe3(OCH2CF3)", "ωB97M-V": 404.2, "PBE0-D3(BJ)": 385.7, "r²SCAN-D4": 381.5, "ωB97M(2)": 414.6, "CCSD(T)": 416.8}, {"member": "SnMe3(OCH2CF3)", "ωB97M-V": 364.6, "PBE0-D3(BJ)": 345.7, "r²SCAN-D4": 342.1, "ωB97M(2)": 372.8, "CCSD(T)": 375.2}], "agreement": {"margin": 4.0, "all methods": {"on_each_member's_sign": {"agree": 3, "disagree": 0}, "on_each_pair's_order": {"agree": 3, "disagree": 0}}, "PBE0-D3(BJ) against ωB97M-V": {"on_each_member's_sign": {"agree": 3, "disagree": 0}, "on_each_pair's_order": {"agree": 3, "disagree": 0}, "mean_difference": -24.0, "mean_absolute_difference_as_percent_of_the_mean_size": 5.7, "mean_absolute_difference_in_changes_between_members_as_percent_of_their_mean_size": 11.5}, "r²SCAN-D4 against ωB97M-V": {"on_each_member's_sign": {"agree": 3, "disagree": 0}, "on_each_pair's_order": {"agree": 3, "disagree": 0}, "mean_difference": -27.7, "mean_absolute_difference_as_percent_of_the_mean_size": 6.5, "mean_absolute_difference_in_changes_between_members_as_percent_of_their_mean_size": 11.0}, "ωB97M(2) against ωB97M-V": {"on_each_member's_sign": {"agree": 3, "disagree": 0}, "on_each_pair's_order": {"agree": 3, "disagree": 0}, "mean_difference": 6.3, "mean_absolute_difference_as_percent_of_the_mean_size": 1.5, "mean_absolute_difference_in_changes_between_members_as_percent_of_their_mean_size": 7.2}, "CCSD(T) against ωB97M-V": {"on_each_member's_sign": {"agree": 3, "disagree": 0}, "on_each_pair's_order": {"agree": 3, "disagree": 0}, "mean_difference": 8.1, "mean_absolute_difference_as_percent_of_the_mean_size": 1.9, "mean_absolute_difference_in_changes_between_members_as_percent_of_their_mean_size": 8.2}}}, {"quantity": "the length of the bond that breaks, in Å", "methods_and_checks": ["Relaxed in PBE0-D3(BJ), in the DFT code. On 33 measured gas-phase bond lengths, PBE0-D3(BJ) is off by a mean of 0.009 Å (0.5%), and passes the marks that were set beforehand."], "members": [{"member": "SiMe3(OCH2CF3)", "PBE0-D3(BJ)": 1.67}, {"member": "GeMe3(OCH2CF3)", "PBE0-D3(BJ)": 1.811}, {"member": "SnMe3(OCH2CF3)", "PBE0-D3(BJ)": 2.006}]}]}